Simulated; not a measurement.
{"material": "amorphous La₆₆Si₁₉Zr₁₅ oxide", "nominal_atomic_percent": {"La": 24.72, "O": 62.55, "Si": 7.12, "Zr": 5.62}, "how_its_cells_were_made": "The learned potential PET-MAD-S 1.6 cooled 6 melts of about 98 atoms (starting temperature 3400 to 4100 K) at 80 to 230 K/ps, with its pressure corrected to DFT's, to 45% of their starting temperature, and then to 300 K in a few ps. VASP, in r²SCAN+rVV10 without spin, then relaxed each glass's atoms and volume at 0 K. Springs kept the hot anions from pairing. So fast a quench leaves more disorder than a real glass has, and the composition may really crystallise or unmix.", "cell": "Number 5 of 6. One cell's values scatter about the glass's.", "atoms_in_the_cell": {"La": 24, "O": 60, "Si": 7, "Zr": 5}, "structure": {"method": "A learned potential's quench, last relaxed in r²SCAN+rVV10 by our DFT code.", "cubic_cell_side_angstrom": 11.358, "positions_angstrom": {"La": [[1.12, 7.12, 1.43], [4.82, 5.55, 7.78], [4.56, 0.57, 0.02], [11.12, 5.52, 4.79], [7.07, 11.35, 8.46], [9.02, 6.22, 1.25], [1.3, 7.96, 7.03], [4.17, 3.16, 5.12], [8.05, 3.16, 6.63], [10.43, 9.07, 3.65], [1.34, 3.69, 7.56], [10.54, 1.34, 9.67], [1.28, 3.39, 0.49], [5.01, 5.47, 1.04], [3.11, 0.11, 7.77], [2.3, 0.0, 3.75], [7.85, 10.75, 0.97], [7.1, 3.03, 10.49], [3.45, 6.76, 4.44], [8.71, 7.63, 6.77], [9.79, 1.8, 3.55], [10.9, 11.26, 6.56], [6.95, 5.59, 4.36], [10.99, 5.95, 9.65]], "O": [[6.13, 7.9, 8.16], [4.06, 9.7, 4.17], [3.45, 7.52, 2.04], [3.26, 5.2, 6.04], [6.79, 6.64, 10.8], [2.45, 5.58, 8.84], [2.46, 2.35, 2.94], [8.45, 2.07, 8.81], [1.95, 5.02, 3.21], [10.38, 8.91, 5.91], [10.25, 10.58, 11.11], [6.86, 0.94, 6.17], [5.7, 7.18, 5.76], [1.24, 7.44, 4.72], [0.67, 9.77, 1.76], [5.78, 9.87, 6.53], [3.03, 2.14, 10.25], [7.19, 4.78, 1.78], [11.31, 5.27, 0.59], [5.02, 4.57, 3.35], [1.4, 3.3, 5.17], [8.79, 4.97, 10.52], [7.91, 3.31, 4.11], [8.35, 8.57, 2.02], [5.51, 1.48, 3.62], [1.56, 7.38, 10.47], [0.07, 11.34, 4.3], [6.59, 10.09, 3.28], [4.24, 7.07, 10.23], [10.5, 6.81, 2.95], [1.69, 10.26, 6.65], [10.92, 8.27, 8.53], [9.43, 10.73, 8.49], [6.03, 7.55, 2.85], [8.04, 1.78, 1.71], [8.88, 5.59, 5.75], [5.32, 1.68, 9.08], [5.97, 4.23, 6.09], [10.23, 7.73, 11.28], [8.06, 8.16, 4.53], [0.1, 5.7, 7.12], [3.71, 8.09, 7.04], [11.34, 3.41, 2.94], [7.61, 9.4, 10.09], [5.4, 2.78, 0.85], [4.87, 4.15, 9.83], [3.47, 10.81, 1.75], [5.64, 9.56, 0.61], [6.89, 0.69, 10.78], [3.86, 0.73, 5.64], [0.34, 1.06, 0.75], [4.75, 10.23, 9.41], [9.85, 11.07, 2.22], [2.76, 5.33, 0.17], [8.75, 7.08, 9.06], [9.9, 2.0, 5.87], [0.19, 3.49, 9.72], [0.89, 1.19, 8.09], [7.14, 5.01, 8.55], [3.57, 2.98, 7.75]], "Si": [[7.77, 5.95, 9.69], [4.16, 2.81, 9.26], [2.78, 6.35, 10.23], [5.28, 8.36, 6.82], [7.25, 8.58, 3.21], [11.1, 10.95, 1.14], [1.5, 3.49, 3.56]], "Zr": [[6.6, 2.85, 2.54], [5.7, 8.6, 10.13], [9.65, 9.02, 9.83], [5.64, 11.29, 4.95], [4.51, 9.19, 2.29]]}}, "density": {"method": "The volume that VASP's r²SCAN+rVV10 gave after the learned potential's quench.", "known_error": "It was 4% from the measured density (root mean square) in 45 oxide glasses and dense films.", "g_per_cm3": 5.61}, "thermal_conductivity": {"method": "Calculated by the harmonic theory of Allen and Feldman, in r²SCAN+rVV10 without spin, by our plane-wave PAW DFT code. That relaxed the cell's atoms again at its volume, to 0.003 eV/Å, and found its force constants by perturbation theory, at 500 eV and Γ. They were interpolated to 4×4×4 wavevectors, with the long-ranged forces of the Born charges. A mode's diffusivity sums its couplings to the others by the heat flux, and we gave that sum's delta function a Gaussian's standard deviation of 0.96 meV, which is four spacings of the lower half of the modes. The modes have Bose–Einstein statistics, and the structure is frozen at every temperature. Anharmonicity, the long free paths of sound waves, any electrons' heat and a film's interfaces are left out.", "known_error": "It usually reads low, and it failed its check on films. For about 55 bulk oxide glasses at room temperature, it gave a median 0.8 of the measured value, and 0.65 to 1.1 for eight in ten. About a quarter of those were measured as diffusivities, which we multiplied by our own heat capacities. For 19 oxide and nitride films the median was 0.8 too, but that range was 0.5 to 1.6, and it predicted the changes between one laboratory's films no better than assuming none. In–Zn and In–Ga–Zn oxides read 0.45 to 0.75, and no oxide of Hf or Zr could be checked. Other temperatures are nearly unchecked, and the cold values can be much lower still, as Si₃N₄'s was at 100 K.", "cautions": ["Some of these results are doubtful; see the notes after them."], "at_300_k_w_per_m_k": 0.695, "along_x_y_and_z_at_300_k_w_per_m_k": [0.682, 0.664, 0.74], "by_temperature_w_per_m_k": {"100 K": 0.393, "150 K": 0.519, "200 K": 0.602, "250 K": 0.658, "300 K": 0.695, "400 K": 0.741, "500 K": 0.765, "600 K": 0.78}, "notes_on_the_results": {"cautions": ["In this cell, some interpolated modes away from Γ are imaginary, and are left out."]}}, "dielectric_response": {"method": "Perturbation theory in r²SCAN+rVV10 by our DFT code, on a shifted 2×2×2 mesh, with the ions' part from the harmonic modes at Γ. One soft mode can dominate that part in a cell.", "known_error": "These weren't themselves checked against measurements. In 356 oxide cells both constants were a median 2% above those of a method in VASP, whose static constant erred by about 25% against measured oxides. That one was 1.6 to 1.8 times too high for five of nine films with much La or Zr, and only 0.4 to 0.6 of the four highest measured constants, those of Nb₂O₅, SrTa₂O₆, LaLuO₃ and a bismuth borate.", "electronic_dielectric_constant": 3.94, "static_dielectric_constant": 25.2, "mean_born_charges_e": {"La": 4.07, "O": -2.4, "Si": 3.14, "Zr": 4.89}}, "notes_on_the_results": {"remarks": ["1 of the 6 melts showed Bragg peaks at first, and ended amorphous only when cooled again, faster."]}, "run_times": ["r²SCAN+rVV10 relaxation, perturbation theory with a field and Allen–Feldman sums in our DFT code (96 atoms): 567 s on 16 vCPUs (AMD EPYC)."]}